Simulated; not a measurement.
{"formula": "MgHgSe2", "space_group": "Cm", "property": "phonon spectrum", "method": {"name": "harmonic phonons by finite displacements in r²SCAN+rVV10", "program": "The DFT code for the forces and phonopy 4.13 for the interpolation, with our own scripts for the force constants and sums", "known_error": "In our tests of r²SCAN on insulators without moments, the highest optical frequency at Γ, without any longitudinal shift, was typically 1.3% from the measured one (91 crystals) and the entropy at 298 K 1.2% (62), with nine in ten within about 6 and 4%, but one soft polar mode was 30% too low."}, "notes": ["The force constants are from frozen waves at 6 distinct wavevectors, on a superlattice that is at least 8 Å across. One further wave was calculated apart, and the interpolation doesn't use it.", "The LO–TO splitting is from Born charges and ε∞ found by perturbation theory with r²SCAN.", "The optical frequencies at Γ are without the shift of the longitudinal modes.", "The sums over the modes are given whether or not the crystal survives to each temperature, and leave out anharmonicity and thermal expansion.", "An instability between the calculated wavevectors could be missed, as could a weak one to a uniform strain.", "The Debye temperature is that of a Debye spectrum with the same mean frequency, and can lie far from the usual one, which rests on the sound waves.", "The dispersion's lines are in the reciprocal axes of the conventional cell, and run from Γ up to the wave that doubles the primitive cell. A point with * is interpolated, which is least sure for the lowest branches, and can make a real mode imaginary. At ζ = 0 the longitudinal modes have their shift for that direction. On a superlattice under 10 Å across, a low mode with * can be off by half or more, as one was in our test of HfVGe. Here the interpolation may well make the lowest modes too soft.", "Wavevectors q are in the reciprocal axes of the conventional cell.", "The values leave out spin–orbit coupling.", "The remaining notes are on the crystal's structure and ground state.", "Without spin–orbit coupling, a narrow gap in r²SCAN+rVV10 of a compound of Sb, Te, Hg or Tl can be too wide as well as too narrow."], "caution": "Some of these results are doubtful; see the notes after them.", "structure": {"cell": {"a": 14.17, "b": 4.289, "c": 7.339, "beta": 100.29}, "sites": [["Mg", "2a", 0, 0, 0], ["Mg", "2a", 0.2525, 0, 0.7483], ["Hg", "2a", 0.5027, 0, 0.5032], ["Hg", "2a", 0.75, 0, 0.2372], ["Se", "2a", 0.0693, 0, 0.7], ["Se", "2a", 0.3118, 0, 0.4379], ["Se", "2a", 0.5585, 0, 0.1754], ["Se", "2a", 0.8164, 0, 0.9197]], "relaxed_in": "r²SCAN+rVV10", "starting_structure": "a calculated one from the Alexandria database"}, "values": {"has_imaginary_modes": false, "highest_frequency_cm-1": 315, "optical_frequencies_at_gamma_cm-1": [19, 26, 36, 47, 55, 58, 107, 126, 145, 146, 151, 153, 165, 166, 179, 275, 277, 279, 286, 288, 295], "highest_longitudinal_frequency_at_gamma_cm-1": 315, "frequencies_at_zone_boundary_cm-1": {"q = (1, 0, 0)": [18, 19, 21, 22, 32, 40, 43, 51, 94, 95, 124, 137, 142, 155, 161, 166, 171, 174, 278, 278, 279, 288, 302, 307], "q = (1/2, 1/2, 1/2)": [18, 21, 23, 32, 41, 46, 73, 79, 114, 132, 140, 152, 156, 164, 171, 172, 173, 177, 267, 271, 280, 288, 293, 298], "q = (1, 0, 1/2)": [20, 21, 28, 31, 46, 49, 53, 61, 95, 102, 126, 134, 143, 154, 158, 165, 168, 172, 278, 279, 286, 288, 296, 302], "q = (0, 0, 1/2)": [21, 21, 23, 36, 47, 49, 59, 61, 69, 99, 130, 139, 143, 153, 161, 166, 168, 174, 277, 278, 286, 287, 292, 310], "q = (1/2, 1/2, 0)": [22, 23, 33, 41, 48, 58, 79, 83, 114, 135, 141, 150, 157, 162, 166, 169, 177, 178, 269, 274, 278, 284, 288, 294]}, "dispersion_cm-1": {"(ζ, 0, 0)": {"ζ = 0": [0, 0, 0, 19, 27, 36, 48, 58, 61, 107, 128, 145, 146, 153, 157, 165, 174, 179, 275, 278, 279, 288, 294, 314], "ζ = 1/4*": [8, 8, 19, 22, 27, 37, 45, 57, 61, 107, 128, 144, 144, 153, 158, 166, 174, 178, 275, 278, 279, 288, 295, 314], "ζ = 1/2*": [14, 15, 19, 24, 37, 38, 42, 56, 65, 108, 127, 140, 143, 154, 159, 167, 173, 175, 276, 278, 279, 288, 297, 312], "ζ = 3/4*": [17, 19, 20, 23, 34, 41, 42, 53, 79, 104, 125, 138, 142, 155, 160, 166, 172, 174, 277, 278, 279, 288, 300, 309], "ζ = 1": [18, 19, 21, 22, 32, 40, 43, 51, 94, 95, 124, 137, 142, 155, 161, 166, 171, 174, 278, 278, 279, 288, 302, 307]}, "(0, ζ, 0)": {"ζ = 0": [0, 0, 0, 19, 26, 42, 47, 55, 58, 107, 126, 146, 151, 153, 165, 165, 166, 179, 275, 277, 282, 286, 295, 308], "ζ = 1/4*": [18, 24, 28, 38, 43, 50, 60, 88, 91, 116, 132, 147, 154, 160, 163, 168, 172, 174, 270, 272, 283, 285, 289, 303], "ζ = 1/2*": [21, 22, 32, 39, 50, 60, 78, 82, 114, 136, 141, 150, 156, 163, 166, 168, 177, 178, 269, 274, 278, 283, 291, 292], "ζ = 3/4*": [6, 23, 28, 36, 41, 49, 74, 80, 105, 112, 128, 140, 157, 160, 161, 166, 171, 174, 270, 273, 284, 286, 295, 302], "ζ = 1": [18, 19, 21, 22, 32, 40, 43, 51, 94, 95, 124, 137, 142, 155, 161, 166, 171, 174, 278, 278, 279, 288, 302, 307]}, "(0, 0, ζ)": {"ζ = 0": [0, 0, 0, 19, 26, 36, 48, 55, 58, 114, 127, 145, 147, 153, 156, 165, 171, 179, 275, 279, 286, 288, 294, 310], "ζ = 1/8*": [7, 10, 19, 21, 29, 38, 48, 56, 59, 112, 127, 144, 146, 153, 156, 165, 171, 178, 276, 279, 286, 288, 294, 310], "ζ = 1/4*": [15, 16, 20, 34, 37, 42, 49, 60, 60, 108, 128, 143, 144, 153, 158, 165, 171, 176, 276, 278, 286, 288, 293, 310], "ζ = 3/8*": [20, 21, 21, 36, 45, 47, 55, 60, 66, 102, 130, 140, 143, 153, 160, 165, 169, 175, 277, 278, 286, 287, 292, 310], "ζ = 1/2": [21, 21, 23, 36, 47, 49, 59, 61, 69, 99, 130, 139, 143, 153, 161, 166, 168, 174, 277, 278, 286, 287, 292, 310]}}, "density_of_states": {"bin_width_cm-1": 20, "percent_of_modes": [4, 13, 9, 5, 4, 4, 6, 12, 17, 0, 0, 0, 0, 9, 14, 2]}, "mean_frequency_cm-1": 147, "mean_frequency_by_element_cm-1": {"Mg": 248, "Hg": 58, "Se": 140}, "debye_temperature_of_the_mean_frequency_K": 281, "widest_gap_cm-1": 88, "branch_groups": [{"branches": 18, "range_cm-1": [0, 179], "kinetic_energy_percent": {"Se": 61, "Hg": 33}}, {"branches": 6, "range_cm-1": [267, 315], "kinetic_energy_percent": {"Mg": 81, "Se": 18}}], "zero_point_energy_meV_per_atom": 27.3, "vibrational_free_energy_meV_per_atom": {"50 K": 25, "100 K": 17, "200 K": -10, "298 K": -49, "600 K": -210, "1000 K": -483}, "vibrational_entropy_J_per_K_mol_atoms": {"50 K": 9.8, "100 K": 19.2, "200 K": 32.9, "298 K": 42.1, "600 K": 59.0, "1000 K": 71.6}, "isochoric_heat_capacity_J_per_K_mol_atoms": {"50 K": 10.3, "100 K": 17.0, "200 K": 22.1, "298 K": 23.6, "600 K": 24.6, "1000 K": 24.8}, "isochoric_specific_heat_at_298_K_J_per_g_K": 0.246, "mean_on_site_force_constant_N_per_m": {"Mg": 97, "Hg": 69, "Se": 111}, "rms_displacement_along_one_axis_at_298_K_Å": null, "rms_displacement_along_one_axis_at_0_K_Å": null, "rms_displacement_by_axis_at_298_K_Å": null}, "ground_state": {"method": "r²SCAN+rVV10", "program": "dft", "energy_above_hull_meV_per_atom": 35, "magnetic_order": "none"}, "notes_on_the_results": {"notes": ["No mode is imaginary at the wavevectors that were calculated. Between them the interpolation dips to 13i cm⁻¹ in a few modes, which is probably its own error. Calculated directly at q = (1, 1/3, −1/3), where it gave 11i, the lowest mode is 21 cm⁻¹. At its other dips, calculated directly, the lowest mode is 19 cm⁻¹ at q = (1/5, 1/5, 1/5).", "The zone's boundary is listed only where a wave doubles the cell. The softest mode there has 82% of its kinetic energy on Hg and 18% on Se, and moves the atoms mostly along b. Hg moves furthest.", "The displacements are unsettled and may be far off, and the sums at 50 to 200 K are less sure than the rest, since they rest on the longest waves, which the interpolation makes too soft."]}, "run_times": {"this_property": ["r²SCAN+rVV10 single point, 203 runs: from 9 s (8 atoms, 128 k-points) to 69 s (40 atoms, 24 k-points) on 16 vCPUs (AMD EPYC), summing to 84 min.", "r²SCAN+rVV10 single point, 2 runs (8 atoms): 43 s (144 k-points) and 43 s (120 k-points) on 4 vCPUs (AMD EPYC).", "r²SCAN DFPT permittivity and Born charges with their ground state (8 atoms, 120 k-points, 945-point k-mesh for the density and further k-points of its own for the field's response): 2.2 min on 16 vCPUs (AMD EPYC).", "phonopy, phonon spectrum and thermal properties from given force constants (8 atoms): 3 s on 4 vCPUs (AMD EPYC).", "phonopy, phonon density of states from given force constants (8 atoms): 2 s on 4 vCPUs (AMD EPYC).", "phonopy, phonon dispersion from given force constants (8 atoms): 2 s on 4 vCPUs (AMD EPYC).", "Together these used 23 vCPU-hours."]}}